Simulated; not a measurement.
{"formula": "Ca2PdAl12", "space_group": "P4/nbm", "property": "relaxed structure and formation energy", "method": {"name": "r²SCAN", "program": "dft", "known_error": "On alloys and other crystals with few anions or none in our tests, it missed measured formation enthalpies by 0.05 eV per atom and volumes by 1.5% on average. Its competing phases and elements may have used any of our builds. Put on one zero, their energies agreed within 0.13 meV per atom in nine of ten, but about one magnetic run in fifty ended in another state."}, "notes": ["A learned potential took the relaxation's first steps, and DFT finished it. No distortion of lower symmetry was looked for, except any that an order of spins or orbitals brings, so the crystal may be unstable against one.", "The hull is built from a list of measured and predicted phases of these elements, in the same method. Most of those were relaxed by a learned potential and then loosely by DFT, which in a few left the potential's cell as it was.", "In our tests the cohesive energies of 22 transition metals missed by 0.4 eV per atom on average, and a compound carries its elements' errors in proportion.", "The states at the Fermi level are averaged over about 0.1 eV.", "A label such as Al1 counts that element's sites, in the structure's order.", "The formation energy is relative to fcc Ca, fcc Pd (ferromagnetic in r²SCAN, unlike the real metal; the moments lower that metal by about 10 meV per Pd atom) and fcc Al.", "Our list of phases has no other structure of this formula, so none was compared."], "structure": {"origin_choice": 2, "cell": {"a": 5.987, "c": 16.435}, "sites": [["Ca", "4h", 0.75, 0.25, 0.2493], ["Pd", "2c", 0.75, 0.25, 0], ["Al", "4g", 0.25, 0.25, 0.185], ["Al", "4g", 0.25, 0.25, 0.3409], ["Al", "8m", -0.0001, 0.0001, 0.0865], ["Al", "8m", 0.0776, 0.9224, 0.4316]], "relaxed_in": "r²SCAN", "before_relaxation": {"source": "a calculated one from the Alexandria database", "space_group": "P4/nbm", "origin_choice": 2, "cell": {"a": 6.01, "c": 16.525}, "sites": [["Ca", "4h", 0.75, 0.25, 0.2491], ["Pd", "2c", 0.75, 0.25, 0], ["Al", "4g", 0.25, 0.25, 0.1851], ["Al", "4g", 0.25, 0.25, 0.3404], ["Al", "8m", 0, 0, 0.0867], ["Al", "8m", 0.0781, 0.9219, 0.4316]]}}, "values": {"formation_energy_eV_per_atom": -0.263, "energy_above_hull_meV_per_atom": 39, "cohesive_energy_eV_per_atom": 3.69, "band_gap_eV": 0.0, "states_at_fermi_level_per_eV_per_atom": 0.3, "unenhanced_sommerfeld_coefficient_mJ_per_K2_per_mol_of_atoms": 0.7, "density_g_per_cm3": 2.88, "volume_Å3_per_atom": 19.64, "magnetic_order": "none", "dimensions_of_bonding": 3, "is_polar": false, "nearest_neighbours_Å": {"Pd–Al": 2.55, "Al–Al": 2.56, "Ca–Al": 3.17}, "neighbours": {"Ca": "14 Al at 3.17 to 3.41 Å", "Pd": "8 Al at 2.55 Å [cube]", "Al1": "5 Al (1 at 2.56 and 4 at 2.66 Å) and 4 Ca at 3.17 Å", "Al2": "5 Al (1 at 2.56 and 4 at 2.67 Å) and 4 Ca at 3.35 Å", "Al3": "2 Pd at 2.55 Å, 7 Al (2 at 2.66, 1 at 2.84 and 4 at 2.99 Å) and 2 Ca at 3.41 Å", "Al4": "10 Al at 2.60 to 3.13 Å and 1 Ca at 3.33 Å"}, "lowest_mixture_of_other_formulas": [{"formula": "Al", "share_of_atoms": 0.422}, {"formula": "Ca2Pd3Al9", "space_group": "Cmcm", "share_of_atoms": 0.311, "formation_energy_eV_per_atom": -0.659, "structure_is_by_analogy": true}, {"formula": "CaAl2", "space_group": "Fd-3m", "share_of_atoms": 0.267, "formation_energy_eV_per_atom": -0.363, "structure_is_from": "the Materials Project"}], "energy_above_that_mixture_meV_per_atom": 39}, "notes_on_the_results": {"notes": ["No moments survive from a start with parallel spins."]}, "run_times": {"relaxation_and_ground_state": ["The learned potential PET-MAD, first guess at the structure, which DFT may not use (30 atoms): 39 s on 4 vCPUs (AMD EPYC).", "r²SCAN single point, 2 runs (30 atoms): 21 s (72 k-points, light settings) and 29 s (16 k-points, spin-polarised) on 4 vCPUs (AMD EPYC).", "r²SCAN single point, 2 runs (30 atoms): 14 s (144 k-points) and 15 s (72 k-points, spin-polarised, light settings) on 16 vCPUs (AMD EPYC).", "r²SCAN relaxation, 2 runs (30 atoms, 5 steps): 16 s (72 k-points) and 20 s (144 k-points) on 16 vCPUs (AMD EPYC).", "r²SCAN single point with band energies (30 atoms, 100 k-points, bands at 63 k-points): 20 s on 16 vCPUs (AMD EPYC).", "Together these used 29 vCPU-minutes."]}}